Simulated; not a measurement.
{"material": "GaN with Sc on 25% of the cation sites, as a (0001) film at -2% biaxial strain", "series": ["GaN with n Sc on cation sites, in a cell of 48 formula units, as a film at -2% strain: the number n changes", "GaN with 12 Sc on cation sites, in a cell of 48 formula units, as a film: the strain changes"], "method": "Plane-wave PAW DFT in our DFT code, with static nuclei, in a neutral periodic cell of 48 formula units, Ga36Sc12N48. Structures were searched with the learned potential PET-MAD, which also proposed the steps, and relaxed on r²SCAN+rVV10's forces at the k-point (¼, ¼, ¼). Values in r²SCAN, PBEsol and LDA are each relaxed again in that functional, on its own lattice, and HSE06's are single points on the r²SCAN+rVV10 structures. Energies, gaps and charges are taken on four k-points that include Γ, after a search for lower electronic states, which also tries spin in the main method, and in the others if the gap is narrow. A gap is between the last filled and the first empty level there, a defect's included. The smooth cutoff is centred at 570 eV, or 510 eV in HSE06. The film is a bulk cell with no surfaces, whose plane is held at this strain from the same composition's stress-free wurtzite phase (positive is tensile). Its height is free. The cations are in one fixed quasi-random arrangement. Coordinations are Hoppe's effective ones, with their weighted bond lengths. The layered structure is the wurtzite's own cell, relaxed with each column's mean buckling held at zero, so it needn't be a minimum. Two cells' levels are lined up by the mean electrostatic potential at their N atoms. There is no vibrational, surface or interface energy.", "known_errors": ["The checks against measurements give mean differences, for r²SCAN+rVV10 unless another method is named. Our marks were set beforehand. A value's is in brackets, and changes between compositions or stresses have to be within 50% of their size, with 80% going the right way.", "The lattice constant a, against AlScN and GaScN films: 0.8% off on 13 values (mark 1%); the changes are 31% off; 9 of 9 go the right way. This met our marks.", "The ratio c/a, against AlScN, AlBN, GaScN and ZnMgO films: 0.9% off on 20 values (mark 1.5%); the changes are 33% off; 12 of 12 go the right way. This met our marks.", "The HSE06 gap, against AlScN, AlBN, AlYN and ZnMgO films: 12% off on 13 values (mark 10%); the changes are 39% off; 7 of 8 go the right way. This missed our marks.", "The dopant's share past which rock salt is lower than wurtzite, against where it first appears in films: 33% off on 4 values (mark 25%). This missed our marks. It's 49% against 35 to 40% in AlScN, 37% against 58% in ZnMgO, and 19% against 30% in AlCrN.", "Other dopants weren't checked, nor the effects of vacancies or strain.", "VASP's r²SCAN+rVV10 differs by 1% on 7 energies (of 339 meV per formula unit on average).", "In undoped crystals, on 33 energies (of 350 meV per formula unit on average), the differences from the RPA are 3% for r²SCAN+rVV10, 5% for r²SCAN, 9% for PBEsol, 6% for LDA and 4% for HSE06.", "A doped cell's stress-free phases are searched twice, the second time harder. So a lower form may remain.", "Another quasi-random arrangement of the dopants changed 36 energies between phases by 5% on average, and 27 meV per formula unit at most."], "energy_over_the_wurtzite_phase_meV_per_formula_unit": {"layered hexagonal (held flat)": {"r²SCAN+rVV10": 508.1, "r²SCAN": 498.7, "PBEsol": 482.2, "LDA": 505.4, "HSE06": 507.6, "methods_agree_on_the_sign": "yes"}}, "lowest_of_these": {"r²SCAN+rVV10": "wurtzite", "r²SCAN": "wurtzite", "PBEsol": "wurtzite", "LDA": "wurtzite", "HSE06": "wurtzite"}, "changes": {"from": "GaN with Sc on 25% of the cation sites, as a (0001) film at 0% biaxial strain", "the layered hexagonal (held flat) phase's energy over the wurtzite phase's, in meV per formula unit": {"r²SCAN+rVV10": 123.0, "r²SCAN": 113.0, "PBEsol": 119.3, "LDA": 128.8, "HSE06": 115.4, "methods_agree_on_the_sign": "yes"}, "the wurtzite phase's gap, in eV": {"r²SCAN+rVV10": 0.2, "r²SCAN": 0.21, "PBEsol": 0.19, "LDA": 0.18, "HSE06": 0.23, "methods_agree_on_the_sign": "yes"}, "the wurtzite phase's last filled and first empty levels, in eV": {"HSE06": [-0.13, 0.1]}}, "phases": {"wurtzite": {"search": "PET-MAD relaxed 17 starts, of which 17 kept this phase, and r²SCAN+rVV10 refined 1.", "r²SCAN+rVV10": {"a_A": 3.202, "c_A": 5.283, "c_over_a": 1.65, "mean_u": 0.3758, "least_and_most_buckling_of_a_column_A": [0.53, 0.71], "volume_per_cation_site_A3": 23.45, "by_element": {"Ga": {"coordination": 4.0, "bond_A": 1.939, "bader_charge_e": 1.65}, "Sc": {"coordination": 4.0, "bond_A": 2.057, "bader_charge_e": 1.88}, "N": {"coordination": 3.9, "bond_A": 1.962, "bader_charge_e": -1.71}}, "mean_stress_in_the_plane_GPa": -7.2}, "r²SCAN": {"a_A": 3.208, "c_A": 5.294}, "PBEsol": {"a_A": 3.203, "c_A": 5.289}, "LDA": {"a_A": 3.174, "c_A": 5.241}, "gap_eV": {"r²SCAN+rVV10": 3.03, "r²SCAN": 3.04, "PBEsol": 2.57, "LDA": 2.77, "HSE06": 3.89}}, "layered hexagonal (held flat)": {"r²SCAN+rVV10": {"a_A": 3.202, "c_A": 5.144, "c_over_a": 1.607, "mean_u": 0.5, "least_and_most_buckling_of_a_column_A": [0.0, 0.0], "volume_per_cation_site_A3": 22.83, "by_element": {"Ga": {"coordination": 3.1, "bond_A": 1.825, "bader_charge_e": 1.67}, "Sc": {"coordination": 3.8, "bond_A": 2.013, "bader_charge_e": 1.88}, "N": {"coordination": 3.1, "bond_A": 1.857, "bader_charge_e": -1.72}}, "mean_stress_in_the_plane_GPa": -29.4}, "r²SCAN": {"a_A": 3.208, "c_A": 5.236}, "PBEsol": {"a_A": 3.203, "c_A": 5.153}, "LDA": {"a_A": 3.174, "c_A": 5.075}, "gap_eV": {"r²SCAN+rVV10": 2.69, "r²SCAN": 2.65, "PBEsol": 2.21, "LDA": 2.44, "HSE06": 3.46}, "last_filled_and_first_empty_levels'_shifts_from_the_wurtzite_phase_eV": {"HSE06": [0.56, 0.13]}}}, "r²SCAN+rVV10_structure_of_the_wurtzite_phase": {"cell_A": [[9.605, 0.0, 0.0], [0.0, 11.091, 0.0], [0.0, 0.0, 10.566]], "fractional_positions": {"Ga": "0.9994 0.0030 0.9985; 0.1628 0.2514 0.0015; 0.9990 0.1644 0.2498; 0.1630 0.4140 0.2476; 0.9952 0.0011 0.5009; 0.1573 0.2525 0.4994; 0.9962 0.1681 0.7504; 0.1610 0.4159 0.7521; 0.9987 0.4984 0.9976; 0.0007 0.6686 0.2524; 0.1599 0.9189 0.2549; 0.9961 0.4989 0.5027; 0.1588 0.7513 0.5019; 0.9936 0.6650 0.7469; 0.1604 0.9181 0.7470; 0.3304 0.1718 0.2576; 0.5030 0.4125 0.2537; 0.5062 0.2493 0.4983; 0.3323 0.4977 0.0046; 0.5015 0.7489 0.9966; 0.5045 0.9200 0.2545; 0.5071 0.7501 0.5039; 0.5037 0.9151 0.7467; 0.8348 0.2488 0.9981; 0.6692 0.1628 0.2562; 0.6723 0.9981 0.5016; 0.8339 0.2494 0.5032; 0.6723 0.1646 0.7466; 0.8366 0.4165 0.7511; 0.6678 0.5025 0.9981; 0.8363 0.7489 0.9975; 0.8373 0.9184 0.2517; 0.6735 0.5011 0.5043; 0.8339 0.7503 0.5015; 0.6740 0.6699 0.7511; 0.8379 0.9160 0.7478", "Sc": "0.1562 0.7496 0.9981; 0.3306 0.9996 0.0067; 0.5032 0.2541 0.0055; 0.3332 0.9973 0.4889; 0.3291 0.1643 0.7439; 0.5050 0.4169 0.7468; 0.3329 0.6700 0.2482; 0.3295 0.4965 0.4935; 0.3318 0.6688 0.7471; 0.6728 0.9963 0.9974; 0.8358 0.4135 0.2485; 0.6691 0.6707 0.2471", "N": "0.0000 0.0021 0.1853; 0.1633 0.2485 0.1877; 0.9965 0.1648 0.4357; 0.1512 0.4131 0.4308; 0.9981 0.0045 0.6856; 0.1532 0.2547 0.6835; 0.9995 0.1682 0.9364; 0.1653 0.4165 0.9388; 0.0079 0.5065 0.1816; 0.1587 0.7571 0.1930; 0.9969 0.6636 0.4384; 0.1515 0.9133 0.4374; 0.9995 0.5001 0.6880; 0.1526 0.7541 0.6871; 0.9880 0.6575 0.9294; 0.1588 0.9222 0.9307; 0.3318 0.0026 0.2094; 0.5020 0.2455 0.2024; 0.3303 0.1798 0.4429; 0.5135 0.4146 0.4392; 0.3326 0.9877 0.6857; 0.5093 0.2429 0.6820; 0.3276 0.1722 0.9402; 0.5003 0.4263 0.9411; 0.3339 0.4890 0.1923; 0.5006 0.7621 0.1797; 0.3330 0.6772 0.4471; 0.5145 0.9115 0.4375; 0.3242 0.4944 0.6869; 0.5122 0.7514 0.6870; 0.3359 0.6626 0.9464; 0.4990 0.9106 0.9302; 0.6694 0.9999 0.1950; 0.8328 0.2394 0.1830; 0.6709 0.1637 0.4410; 0.8335 0.4145 0.4452; 0.6711 0.9986 0.6881; 0.8340 0.2513 0.6880; 0.6739 0.1691 0.9298; 0.8329 0.4148 0.9389; 0.6606 0.4968 0.1818; 0.8443 0.7563 0.1824; 0.6697 0.6651 0.4436; 0.8348 0.9150 0.4376; 0.6798 0.5069 0.6883; 0.8349 0.7528 0.6857; 0.6694 0.6683 0.9385; 0.8458 0.9107 0.9314"}}, "run_times": ["one phase's search with PET-MAD, and its r²SCAN+rVV10 relaxations in our DFT code, 2 runs (96 atoms): 131 to 198 s each on 4 vCPUs (AMD EPYC).", "one phase's r²SCAN+rVV10 relaxations in our DFT code as a clamped film, with starts and steps from PET-MAD (96 atoms): 144 s on 8 vCPUs (AMD EPYC).", "one route's r²SCAN+rVV10 relaxations and elastic bands in our DFT code, with starts and steps from PET-MAD (96 atoms): 1,126 s on 8 vCPUs (Intel Xeon).", "r²SCAN+rVV10 single points in our DFT code, with a search for lower electronic states and Bader charges (96 atoms): 562 s on 8 vCPUs (AMD EPYC).", "the phases, bands and saddle relaxed again in r²SCAN, in our DFT code, with steps from PET-MAD (96 atoms): 773 s on 8 vCPUs (AMD EPYC).", "r²SCAN single points in our DFT code, with a search for lower electronic states (96 atoms): 261 s on 8 vCPUs (AMD EPYC).", "the phases, bands and saddle relaxed again in PBEsol, in our DFT code, with steps from PET-MAD (96 atoms): 741 s on 8 vCPUs (Intel Xeon).", "PBEsol single points in our DFT code, with a search for lower electronic states (96 atoms): 178 s on 8 vCPUs (Intel Xeon).", "the phases, bands and saddle relaxed again in LDA, in our DFT code, with steps from PET-MAD (96 atoms): 512 s on 8 vCPUs (Intel Xeon).", "LDA single points in our DFT code, with a search for lower electronic states (96 atoms): 69 s on 8 vCPUs (AMD EPYC).", "HSE06 single points in our DFT code, with a search for lower electronic states (96 atoms): 1,716 s on 16 vCPUs (Intel Xeon)."]}